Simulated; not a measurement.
{"formula": "K2NpI2Cl4", "space_group": "I4/mmm", "property": "relaxed structure and formation energy", "method": {"name": "r²SCAN+U (U = 1 eV on Np)", "program": "dft", "known_error": "On 18 oxides and halides of Np and Pu in our tests, each left out of the fit of its elements' energies, it missed measured formation enthalpies by 0.04 eV per atom on average, but, partly against estimated enthalpies, it put some halides 0.05 to 0.27 too low."}, "notes": ["A learned potential took the relaxation's first steps, and DFT finished it. No distortion of lower symmetry was looked for, except any that an order of spins or orbitals brings, so the crystal may be unstable against one.", "The values with spin–orbit coupling rest on a further run, with no atom moved and the spins started along c. All the others leave it out.", "The hull is built from a list of measured and predicted phases of these elements, in the same method. Most of those were relaxed by a learned potential and then loosely by DFT, which in a few left the potential's cell as it was.", "The energies of the metals with a U, and of O₂, F₂ and Cl₂, each have a shift that is fitted to measured formation enthalpies.", "In our tests on halides, partly against estimated enthalpies, the method favoured trivalent Np too much, by up to 0.25 eV per atom, which bears on the energy above the hull.", "The formation energy is relative to bcc K, Np's fitted energy, solid I₂ and Cl₂'s fitted energy.", "Our list of phases has no other structure of this formula, so none was compared.", "The moments on neptunium are the spins alone, without the orbital moment, which opposes the spin and is usually as large or larger. The real moments on neptunium, and their order, may be quite different, or they may vanish.", "Neptunium has no stable isotope, so this crystal is radioactive.", "Its gap is called direct or indirect in the zone of the magnetic cell, which is twice as large as the crystal's primitive cell and folds its bands.", "The formation energy isn't corrected for spin–orbit coupling.", "In our tests on NpO₂ and PuO₂, the gap in r²SCAN+U was 0.9 to 1.4 eV too narrow (against the measured gaps in McCleskey et al., J. Appl. Phys. 113, 013515, 2013).", "With spin–orbit coupling a gap in r²SCAN+U is usually too narrow, so it needn't be nearer the real one than the gap without.", "r²SCAN+U can choose the wrong magnetic order, or give one to a crystal that really has none."], "caution": "Some of these results are doubtful; see the notes after them.", "values": {"formation_energy_eV_per_atom": -1.908, "energy_above_hull_meV_per_atom": 83, "band_gap_eV": 2.27, "gap_is_direct": false, "least_direct_gap_eV": 2.28, "density_g_per_cm3": 3.63, "volume_Å3_per_atom": 36.13, "magnetic_order": "antiferromagnetic", "kind_of_order_is_decided_in_this_method": true, "net_moment_μB_per_formula_unit": 0.0, "band_gap_with_spin_orbit_eV": 2.02, "dimensions_of_bonding": 3, "is_polar": false, "nearest_neighbours_Å": {"Np–Cl": 2.58, "Np–I": 3.04, "K–I": 3.74}, "neighbours": {"K": "4 I at 3.74 Å and 8 Cl at 3.93 Å [KI₄Cl₈ cuboctahedron]", "Np": "4 Cl at 2.58 Å and 2 I at 3.04 Å [NpCl₄I₂ octahedron]", "I": "1 Np at 3.04 Å and 4 K at 3.74 Å", "Cl": "1 Np at 2.58 Å and 4 K at 3.93 Å"}, "lowest_mixture_of_other_formulas": [{"formula": "K2NpCl5", "space_group": "Pnma", "share_of_atoms": 0.444, "formation_energy_eV_per_atom": -2.386, "structure_is_by_analogy": true}, {"formula": "NpCl3", "space_group": "P6_3/m", "share_of_atoms": 0.222, "formation_energy_eV_per_atom": -2.461, "structure_is_from": "the Materials Project"}, {"formula": "KI3", "space_group": "Pnma", "share_of_atoms": 0.222, "formation_energy_eV_per_atom": -0.872, "structure_is_by_analogy": true}, {"formula": "KI", "space_group": "Fm-3m", "share_of_atoms": 0.111, "formation_energy_eV_per_atom": -1.71, "structure_is_from": "the Materials Project"}], "energy_above_that_mixture_meV_per_atom": 83}, "structure": {"cell": {"a": 7.469, "c": 11.658}, "sites": [["K", "4d", 0, 0.5, 0.25], ["Np", "2a", 0, 0, 0], ["I", "4e", 0, 0, 0.2605], ["Cl", "8h", 0.2446, 0.2446, 0]], "relaxed_in": "r²SCAN+U (U = 1 eV on Np)", "before_relaxation": {"source": "a calculated one from the Alexandria database", "space_group": "I4/mmm", "cell": {"a": 7.583, "c": 11.785}, "sites": [["K", "4d", 0, 0.5, 0.25], ["Np", "2a", 0, 0, 0], ["I", "4e", 0, 0, 0.2587], ["Cl", "8h", 0.2408, 0.2408, 0]]}}, "notes_on_the_results": {"notes": ["The spins lie 7.5 Å or more apart and hardly couple, so they would be paramagnetic at all but the lowest temperatures.", "Occupations of the f shells' natural orbitals, out of 1 for each spin, with U = 1 eV on Np: Np, majority 1.00 × 3, 0.16 × 2, 0.15, 0.00 and minority 0.11 × 2, 0.09, 0.03, 0.02 × 2, 0.00. These 5f orbitals are found without spin–orbit coupling, which would mix them, so the real states are combinations of them.", "The electrons with a U may settle in several states, and this is the lowest that a search found in this cell."]}, "run_times": {"relaxation_and_ground_state": ["The learned potential PET-OMat, first guess at the structure, which DFT may not use (9 atoms): 9 s on 4 vCPUs (AMD EPYC).", "r²SCAN+U single point, 11 runs: from 17 s (9 atoms, 3×3×3 k-mesh, light settings) to 45 s (18 atoms, 16 k-points, spin-polarised, light settings) on 4 vCPUs (Intel Xeon), summing to 5.2 min.", "r²SCAN+U search for the lowest filling of the orbitals, 2 runs (spin-polarised, light settings): 24 s (18 atoms, 4 k-points) and 97 s (9 atoms, 2×2×2 k-mesh) on 4 vCPUs (Intel Xeon).", "r²SCAN+U relaxation (9 atoms, 3×3×3 k-mesh, spin-polarised, 8 steps): 2.2 min on 4 vCPUs (Intel Xeon).", "r²SCAN+U relaxation, 3 runs (spin-polarised, 2 steps): from 26 s (9 atoms, 5×5×5 k-mesh) to 71 s (18 atoms, 64 k-points) on 16 vCPUs (Intel Xeon), summing to 2.1 min.", "r²SCAN+U single point with band energies, 3 runs (18 atoms, spin-polarised): from 17 s (64 k-points, bands at 16 k-points) to 73 s (64 k-points, bands at 29 k-points) on 16 vCPUs, summing to 2.0 min.", "r²SCAN+U+SOC single point with band energies, 2 runs (18 atoms, 18 k-points): 4.0 min (bands at 10 k-points) and 16 min (with a search for the band edges over many further k-points) on 16 vCPUs (Intel Xeon).", "Together these used 7.2 vCPU-hours."]}}